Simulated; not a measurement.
{"formula": "Sr3Ti2NbO9", "space_group": "P-3m1", "property": "electric field gradients and quadrupole couplings", "method": {"name": "r²SCAN+U (U = 1.4 eV on Ti)", "program": "dft", "known_error": "In our tests on 74 crystals, none a known magnet or with a U, 83 quadrupole couplings lay typically 10% from the measured ones, but small ones can be far off, and in four salts with nearly degenerate d orbitals Fe's Mössbauer splittings were mostly 1.6 to 3 times too large."}, "notes": ["The gradients are for atoms at rest. Vzz is the tensor's principal value of largest size. A coupling is the size of eQVzz/h, for the isotope's tabulated quadrupole moment Q (Stone, IAEA, INDC(NDS)-0833, 2021). A site's number counts its element's sites in the structure's order."], "caution": "Some of these results are doubtful; see the notes after them.", "structure": {"cell": {"a": 5.591, "c": 6.855}, "sites": [["Sr", "1a", 0, 0, 0], ["Sr", "2d", "1/3", "2/3", 0.3278], ["Ti", "2d", "1/3", "2/3", 0.8397], ["Nb", "1b", 0, 0, 0.5], ["O", "3e", 0.5, 0, 0], ["O", "6i", 0.1677, 0.8323, 0.6682]], "relaxed_in": "r²SCAN+U (U = 1.4 eV on Ti)", "starting_structure": "a calculated one from the Alexandria database"}, "values": {"sites": {"Sr1": {"Vzz_1e21_V_per_m2": 0.76, "asymmetry": 0.0, "isotope": "87Sr", "quadrupole_coupling_size_MHz": 5.64, "highest_NQR_line_MHz": 0.94}, "Sr2": {"Vzz_1e21_V_per_m2": -0.31, "asymmetry": 0.0, "isotope": "87Sr", "quadrupole_coupling_size_MHz": 2.27, "highest_NQR_line_MHz": 0.379}, "Ti": {"Vzz_1e21_V_per_m2": 0.08, "asymmetry": 0.0, "isotope": "49Ti", "quadrupole_coupling_size_MHz": 0.472, "highest_NQR_line_MHz": 0.101}, "Nb": {"Vzz_1e21_V_per_m2": -0.32, "asymmetry": 0.0, "Vzz_axis": "along c", "isotope": "93Nb", "quadrupole_coupling_size_MHz": 2.47, "highest_NQR_line_MHz": 0.412}, "O1": {"Vzz_1e21_V_per_m2": 1.04, "asymmetry": 0.07, "isotope": "17O", "quadrupole_coupling_size_MHz": 0.642, "highest_NQR_line_MHz": 0.192}, "O2": {"Vzz_1e21_V_per_m2": 0.51, "asymmetry": 0.09, "isotope": "17O", "quadrupole_coupling_size_MHz": 0.318, "highest_NQR_line_MHz": 0.095}}}, "ground_state": {"method": "r²SCAN+U", "program": "dft", "energy_above_hull_meV_per_atom": 0, "magnetic_order": "none"}, "notes_on_the_results": {"notes": ["By Löwdin's projections, Nb's d orbitals hold 3.21 electrons, and dxy + dx²−y² − (dxz + dyz)/2 − dz² is 0.00, with z along the axis of Vzz. These counts move charge from anions to cations, so they compare only between sites with like neighbours, and to about 0.03 electron. A positive imbalance makes Vzz more positive, but uneven p orbitals, which aren't counted, often outweigh it.", "At Sr1, Sr2, Ti, O1 and O2, a coarser mesh of k-points may change the gradient by up to a quarter, or by 0.04 × 10²¹ V/m² where it is small.", "The remaining notes are on the crystal's structure and ground state.", "The ground state's Fermi level lies about 0.5 eV above a gap of about 2.7 eV, with 1 electron between them for every 15 atoms.", "The crystal comes out as a metal with its U, which suits insulators: a U favours moments, and an order of charges or orbitals that would open a gap can be missed."]}, "run_times": {"this_property": ["r²SCAN+U single point with electric field gradients (15 atoms, 1,152 k-points): 17 s on 16 vCPUs (AMD EPYC).", "r²SCAN+U single point with electric field gradients (15 atoms, 486 k-points): 25 s on 4 vCPUs (AMD EPYC).", "r²SCAN+U single point (15 atoms, 486 k-points): 30 s on 4 vCPUs (AMD EPYC).", "Together these used 8.2 vCPU-minutes."]}}